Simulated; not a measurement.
{"formula": "Fe7Si4O16", "space_group": "P2_1/c", "property": "electric field gradients and quadrupole couplings", "method": {"name": "r²SCAN+U (U = 2.5 eV on Fe)", "program": "dft", "known_error": "In our tests on 74 crystals, none a known magnet or with a U, 83 quadrupole couplings lay typically 10% from the measured ones, but small ones can be far off, and in four salts with nearly degenerate d orbitals Fe's Mössbauer splittings were mostly 1.6 to 3 times too large."}, "notes": ["The gradients are for atoms at rest. Vzz is the tensor's principal value of largest size. A coupling is the size of eQVzz/h, for the isotope's tabulated quadrupole moment Q (Stone, IAEA, INDC(NDS)-0833, 2021). A site's number counts its element's sites in the structure's order.", "The gradients are those of the magnetic state, whose order, uneven filling of the orbitals or slight distortion can give a site a gradient or an asymmetry that the structure's symmetry forbids. Where it makes a site's atoms differ, the largest is given. An NQR line leaves out the hyperfine field of that order, which would split it.", "The remaining notes are on the crystal's structure and ground state.", "In our tests on oxides, the gap in r²SCAN with a U missed measured ones by 0.5 eV on average, and was about as often too wide as too narrow.", "r²SCAN+U can choose the wrong magnetic order, or give one to a crystal that really has none."], "caution": "Some of these results are doubtful; see the notes after them.", "structure": {"cell": {"a": 11.859, "b": 4.844, "c": 10.32, "beta": 90.85}, "sites": [["Fe", "2a", 0, 0, 0], ["Fe", "4e", 0.1262, 0.0182, 0.2807], ["Fe", "4e", 0.2648, 0.5026, 0.5047], ["Fe", "4e", 0.3809, 0.501, 0.2271], ["Si", "4e", 0.1299, 0.5687, 0.0976], ["Si", "4e", 0.3795, 0.0611, 0.4034], ["O", "4e", 0.0215, 0.7094, 0.1682], ["O", "4e", 0.129, 0.2333, 0.0913], ["O", "4e", 0.1289, 0.7102, 0.9529], ["O", "4e", 0.2408, 0.7099, 0.1692], ["O", "4e", 0.2731, 0.2262, 0.3306], ["O", "4e", 0.371, 0.7302, 0.3932], ["O", "4e", 0.3737, 0.1724, 0.5526], ["O", "4e", 0.4815, 0.1987, 0.3198]], "relaxed_in": "r²SCAN+U (U = 2.5 eV on Fe)", "starting_structure": "a calculated one from the Materials Project"}, "values": {"sites": {"Fe1": {"Vzz_1e21_V_per_m2": 18.2, "asymmetry": 0.29}, "Fe2": {"Vzz_1e21_V_per_m2": 17.7, "asymmetry": 0.37}, "Fe3": {"Vzz_1e21_V_per_m2": 17.1, "asymmetry": 0.2}, "Fe4": {"Vzz_1e21_V_per_m2": 4.11, "asymmetry": 0.28}, "Si1": {"Vzz_1e21_V_per_m2": -1.19, "asymmetry": 0.49}, "Si2": {"Vzz_1e21_V_per_m2": 2.25, "asymmetry": 0.43}, "O1": {"Vzz_1e21_V_per_m2": 3.31, "asymmetry": 0.65, "Vzz_axis": "towards a neighbouring Si", "isotope": "17O", "quadrupole_coupling_size_MHz": 2.05, "highest_NQR_line_MHz": 0.574}, "O2": {"Vzz_1e21_V_per_m2": 4.41, "asymmetry": 0.07, "Vzz_axis": "towards a neighbouring Si", "isotope": "17O", "quadrupole_coupling_size_MHz": 2.73, "highest_NQR_line_MHz": 0.818}, "O3": {"Vzz_1e21_V_per_m2": 2.26, "asymmetry": 0.94, "Vzz_axis": "towards a neighbouring Si", "isotope": "17O", "quadrupole_coupling_size_MHz": 1.4, "highest_NQR_line_MHz": 0.374}, "O4": {"Vzz_1e21_V_per_m2": -3.71, "asymmetry": 0.96, "Vzz_axis": "at 78° to its shortest bond (to Si)", "isotope": "17O", "quadrupole_coupling_size_MHz": 2.29, "highest_NQR_line_MHz": 0.611}, "O5": {"Vzz_1e21_V_per_m2": -2.74, "asymmetry": 0.43, "Vzz_axis": "at 85° to its shortest bond (to Si)", "isotope": "17O", "quadrupole_coupling_size_MHz": 1.7, "highest_NQR_line_MHz": 0.493}, "O6": {"Vzz_1e21_V_per_m2": -5.78, "asymmetry": 0.81, "Vzz_axis": "at 83° to its shortest bond (to Si)", "isotope": "17O", "quadrupole_coupling_size_MHz": 3.58, "highest_NQR_line_MHz": 0.976}, "O7": {"Vzz_1e21_V_per_m2": -5.69, "asymmetry": 0.81, "Vzz_axis": "at 82° to its shortest bond (to Si)", "isotope": "17O", "quadrupole_coupling_size_MHz": 3.52, "highest_NQR_line_MHz": 0.96}, "O8": {"Vzz_1e21_V_per_m2": -5.86, "asymmetry": 0.27, "Vzz_axis": "at 84° to its shortest bond (to Si)", "isotope": "17O", "quadrupole_coupling_size_MHz": 3.63, "highest_NQR_line_MHz": 1.07}}}, "ground_state": {"method": "r²SCAN+U", "program": "dft", "energy_above_hull_meV_per_atom": 19, "magnetic_order": "antiferromagnetic"}, "notes_on_the_results": {"notes": ["By Löwdin's projections, O6's p orbital along the axis of Vzz holds 1.82 electrons, and the two across it 1.71 each on average; O7's p orbital along the axis of Vzz holds 1.81 electrons, and the two across it 1.70 each on average; O8's p orbital along the axis of Vzz holds 1.82 electrons, and the two across it 1.69 each on average. These counts move charge from anions to cations, so they compare only between sites with like neighbours, and to about 0.03 electron. In our tests an imbalance of under 0.2 electron followed the gradient poorly.", "Where the asymmetry is near 1, Vzz's sign and axis say little.", "The remaining notes are on the crystal's structure and ground state.", "The electrons with a U may settle in several states, and this is the lowest that a search found in this cell."]}, "run_times": {"this_property": ["r²SCAN+U single point with electric field gradients (54 atoms, 72 k-points, spin-polarised): 11 min on 16 vCPUs (Intel Xeon).", "r²SCAN+U single point (54 atoms, 72 k-points, spin-polarised): 8.9 min on 16 vCPUs (Intel Xeon).", "Together these used 5.2 vCPU-hours."]}}